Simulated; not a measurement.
{"formula": "AgAlTeSe", "space_group": "I2_12_12_1", "property": "large polarons", "method": {"name": "r²SCAN+rVV10, by Fröhlich's model and Feynman's solution of it, from the band masses, the Born charges and the vibrations at Γ, with the response to a field in r²SCAN", "program": "dft", "known_error": "In our tests on six simple semiconductors and halides, the electrons' coupling lay within 20% of the value that follows from measurements in five (listed by Devreese, arXiv:cond-mat/0004497) and was half of it in CuCl (whose measured phonon we took from memory), and holes, edges of d or f bands and compounds of Pb, Bi or Po weren't tested."}, "notes": ["Spin–orbit coupling is left out. Where an edge is made of the levels of Te or Se, other than s levels, it can change that carrier's mass severalfold, and the other values change with the mass.", "Masses are in electron masses, at the polar phonons' energy from each band edge, and α is the Fröhlich coupling. The model leaves out short-range forces, which can trap a carrier whatever its α.", "Here k is in the reciprocal vectors of the cell that is given.", "The remaining notes are on the crystal's structure and ground state.", "r²SCAN+rVV10 puts Cu's and Ag's filled d levels too high, so such a compound's gap is typically 0.6 to 1.1 eV too narrow, and can close.", "With spin–orbit coupling a gap in r²SCAN+rVV10 is usually too narrow, so it needn't be nearer the real one than the gap without."], "values": {"electron_frohlich_coupling": 0.318, "electron_polaron_binding_meV": 9.4, "electron_polaron_mass_m_e": 0.18, "hole_frohlich_coupling": 0.683, "hole_polaron_binding_meV": 20, "hole_polaron_mass_m_e": 0.85, "mean_longitudinal_polar_phonon_meV": 29}, "structure": {"cell": {"a": 6.078, "b": 6.281, "c": 11.382}, "sites": [["Ag", "4c", 0, 0.25, 0.1107], ["Al", "4c", 0, 0.25, 0.6164], ["Te", "4a", 0.7328, 0, 0.25], ["Se", "4b", 0.25, 0.9593, 0]], "relaxed_in": "r²SCAN+rVV10", "starting_structure": "a calculated one, made by putting other elements into a structure from the Materials Project or the Crystallography Open Database and relaxing it with the learned potential PET-OMat"}, "ground_state": {"method": "r²SCAN+rVV10", "program": "dft", "energy_above_hull_meV_per_atom": 27, "magnetic_order": "none"}, "notes_on_the_results": {"notes": ["ε∞ is 6.89 and ε₀ is 9.05, and 1/ε∞ − 1/ε₀, as a mean over directions, is 0.0347. The longitudinal polar modes that screen most lie between 11 and 45 meV. One mean stands for them only roughly.", "Electrons, at Γ: the conductivity mass is 0.17, and α uses ⟨√m⟩² = 0.16. Summed over the polar modes, α is 0.32, and with a mean phonon of 29 meV the length √(ħ/2mω) is 28.0 Å. The polaron is bound by 9.4 meV, and its mass is 0.18.", "Holes, at Γ: the conductivity mass is 0.75, and α uses ⟨√m⟩² = 0.75, over 2 bands. Summed over the polar modes, α is 0.68, and with a mean phonon of 29 meV the length √(ħ/2mω) is 13.2 Å. The polaron is bound by 20.1 meV, and its mass is 0.85. By direction and band, the masses run from about 0.17 to 2.7 or more, so one mass stands for them only roughly. Another valley at a point near k = (0, 0.34, 1), 0.06 eV further from the gap, is left out.", "Each band within 0.12 eV of an edge is calculated out to 0.4 Å⁻¹ from it, and interpolated smoothly between the calculated directions. The conductivity mass is from the carriers' mean squared speed in those bands, by Boltzmann's weights. Their kT is set to two fifths of the phonons' energy, so that a parabolic band's current would be carried at that energy.", "For the coupling and the range of masses, a band is taken as a parabola in each direction, which understates α and the polaron's mass where it flattens further out. Where it doesn't reach the phonons' energy, the parabola is fitted where it comes nearest to that, and is rough. In the coupling, a split-off band counts by its Boltzmann factor at 300 K, or is left out if it's over 0.04 eV away and flat in some direction. A polaron's mass is the conductivity mass times the factor that Feynman's whole solution gives for the ellipsoid that best fits its band."]}, "run_times": {"this_property": ["r²SCAN+rVV10 finite-difference Γ-point phonons with their ground state (8 atoms, 72 k-points): 41 s on 16 vCPUs (AMD EPYC).", "r²SCAN DFPT permittivity and Born charges with their ground state (8 atoms, 72 k-points, further k-points of its own for the field's response): 24 s on 16 vCPUs (AMD EPYC).", "r²SCAN+rVV10 single point with band energies, 5 runs (8 atoms, 48 k-points): from 10 s (bands at 31 k-points) to 50 s (bands at 56 k-points) on 4 vCPUs, summing to 3.0 min.", "Together these used 29 vCPU-minutes."]}}